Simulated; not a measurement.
{"molecule": "Ti(NMe2)2(OH)", "what": "The cross section and rate for the ionisation of bis(dimethylamido)(hydroxo)titanium by electrons, with its polarisability, in the gas", "formula": "C4H13N2OTi", "ligands": {"NMe2": "dimethylamido", "OH": "hydroxo"}, "about": "Each species is calculated as one molecule in vacuum, in its lowest form found. Molecules are chosen to fill series, and some have never been made.", "series": ["The ions of M(NMe2)2(OH), in the gas", "The ions of Ti(OH)X2, in the gas", "The ions of Ti(NMe2)2X, in the gas", "The ions of Ti(NMe2)ₙ(OH), in the gas", "The ions of Ti(NMe2)₃₋ₙ(OH)ₙ, in the gas", "The ions of Ti(NMe2)2(OH)ₙ, in the gas"], "method": {"structure": "The lowest form found of the neutral, a doublet, from starts that the learned potential OrbMol-v2 proposed. It was relaxed in ωB97X-D3(BJ), in PySCF.", "cross_section": "The binary-encounter-Bethe (BEB) model of Kim and Rudd (Phys. Rev. A 50, 3954), a formula with no fitted constant, on the binding and kinetic energies of Hartree–Fock orbitals from PySCF 2.15.1. Those are in def2-TZVP. The level with the largest share (88%) of the orbital that ωB97X-D3(BJ)'s ion lacks is moved to ωB97M-V's vertical ionisation energy, as is any that lies above that, and the others keep Hartree–Fock's energies, which are often too deep. The rates depend strongly on those levels, so they're rougher than the peak. It's the total over all the ions that a collision gives, but leaves out excitation followed by autoionisation. Orbitals of like energies are listed together. Atoms beyond Ne have that basis uncontracted, and SBKJC core potentials, after Huo and Kim (Chem. Phys. Lett. 319, 576). Ionisation from those cores is left out.", "on_G₀W₀'s_levels": "The same sum, on ωB97X-D3(BJ)'s orbitals in that basis, with their binding energies from PySCF's G₀W₀ (density-fitted, by analytic continuation), and with no level moved. Each estimates a band of the photoelectron spectrum, without spin–orbit coupling, though beyond about 20 eV a real band often breaks up into satellites. Levels that DFT puts deeper than 40 eV only keep DFT's energies, and are marked so. A level's make-up is Löwdin's, in the free atoms' orbitals. Each spin has levels of its own, which only roughly stand for the ion's multiplets.", "dipole_and_polarisability": "ωB97M-V without its VV10 term, in PySCF, with all electrons in x2c-TZVPPall and diffuse functions. The polarisability is the electronic part alone, from the dipole in small static fields."}, "checks_against_measurements": ["On 1 measured peak cross section of a transition metal's compound, BEB on Hartree–Fock's levels is off by 0.30 Å² (2.0%), but that is too few to judge. BEB on G₀W₀'s levels is off by 9.7%.", "The rates, and the cross sections away from the peak, aren't checked.", "On 23 measured first photoelectron bands of transition metals' compounds (mostly closed shells), G₀W₀ is off by a mean of 0.25 eV (2.6%) and at most 0.7 eV, which passes the limit of 5% that was set beforehand. Their deeper levels aren't checked.", "On 16 measured polarisabilities (of hydrides, halides, three metallocenes and OsO4), ωB97M-V is off by a mean of 0.31 Å³ (3.6%), which passes the limit of 6% that was set beforehand, as do its trends. It had no case like this one, so this counts as unchecked."], "vertical_ionisation_energy_eV": {"ωB97M-V": 6.36, "PBE0-D3(BJ)": 6.19, "r²SCAN-D4": 5.95, "B2GP-PLYP-D3(BJ)": 5.9}, "Hartree–Fock_orbitals_[binding_eV,kinetic_eV,electrons]": [[9.0, 39.3, 1], [9.2, 40.6, 2], [9.4, 41.2, 1], [10.2, 80.3, 1, "moved to the ionisation energy"], [12.0, 48.0, 2], [12.4, 42.6, 1], [12.9, 55.3, 2], [13.2, 56.7, 1], [13.3, 48.1, 2], [13.6, 42.4, 2], [13.9, 34.5, 2], [14.4, 27.3, 4], [16.0, 34.1, 4], [16.5, 27.1, 5], [16.6, 29.0, 1], [17.1, 31.7, 2], [18.0, 53.0, 2], [22.2, 40.2, 4], [25.6, 36.7, 4], [31.7, 47.3, 4], [34.5, 74.7, 2], [47.9, 66.4, 1], [49.4, 64.7, 2], [51.1, 65.5, 3], [79.3, 37.2, 1], [81.1, 37.2, 1], [305.9, 436.0, 8], [422.1, 601.9, 4], [558.4, 794.4, 2]], "BEB_cross_section_Å²": {"8 eV": 0.157, "10 eV": 0.573, "12 eV": 1.31, "15 eV": 2.99, "20 eV": 7.21, "30 eV": 13.7, "50 eV": 19.4, "70 eV": 20.8, "100 eV": 20.6, "200 eV": 16.7, "500 eV": 10.0, "1000 eV": 6.11}, "its_peak": {"eV": 79, "Å²": 20.9}, "BEB_rate_coefficient_for_Maxwellian_electrons_m³_per_s": {"kT = 2 eV": {"value": 8.2e-16, "with_the_methods'_highest_and_lowest_ionisation_energies": [8.2e-16, 9.7e-16]}, "kT = 3 eV": {"value": 5e-15, "with_the_methods'_highest_and_lowest_ionisation_energies": [5e-15, 5.4e-15]}, "kT = 5 eV": {"value": 2.8e-14, "with_the_methods'_highest_and_lowest_ionisation_energies": [2.8e-14, 2.9e-14]}, "kT = 10 eV": {"value": 1.4e-13, "with_the_methods'_highest_and_lowest_ionisation_energies": [1.4e-13, 1.4e-13]}}, "on_G₀W₀'s_levels": {"G₀W₀_levels_[binding_eV,kinetic_eV,electrons,make-up]": [[6.6, 81.8, 1, "75% Ti 3d"], [8.2, 42.0, 2, "70% N 2p"], [8.4, 44.9, 2, "61% N 2p"], [10.7, 53.6, 1, "34% N 2p, 32% O 2p"], [10.7, 54.0, 1, "35% O 2p, 32% N 2p"], [11.2, 47.3, 2, "43% N 2p, 20% C 2p"], [11.4, 58.1, 2, "88% O 2p"], [11.7, 55.3, 2, "54% O 2p"], [12.8, 35.6, 2, "51% C 2p, 31% H 1s"], [13.1, 34.1, 2, "51% C 2p, 32% H 1s"], [13.7, 28.0, 4, "59% C 2p, 38% H 1s"], [14.9, 35.5, 4, "47% C 2p, 29% N 2p"], [15.3, 27.9, 6, "52% C 2p, 25% H 1s"], [15.7, 38.8, 2, "34% C 2p, 21% O 2p"], [16.2, 47.7, 2, "48% O 2p"], [19.7, 41.4, 4, "32% H 1s, 22% C 2p"], [22.7, 38.0, 4, "48% C 2s, 32% H 1s"], [27.0, 48.0, 4, "42% N 2s, 28% C 2s"], [29.4, 75.3, 2, "74% O 2s"], [42.0, 65.6, 1, "100% Ti 3p", "DFT's"], [43.4, 64.5, 5, "97% Ti 3p", "DFT's"], [68.4, 36.8, 2, "97% Ti 3s", "DFT's"], [280.0, 435.5, 8, "99% C 1s", "DFT's"], [391.3, 601.4, 4, "100% N 1s", "DFT's"], [522.1, 793.8, 2, "100% O 1s", "DFT's"]], "BEB_cross_section_Å²": {"8 eV": 0.125, "10 eV": 0.871, "12 eV": 1.9, "15 eV": 4.25, "20 eV": 9.39, "30 eV": 16.7, "50 eV": 22.7, "70 eV": 24.0, "100 eV": 23.5, "200 eV": 18.9, "500 eV": 11.2, "1000 eV": 6.81}, "its_peak": {"eV": 76, "Å²": 24.1}, "BEB_rate_coefficient_for_Maxwellian_electrons_m³_per_s": {"kT = 2 eV": 1.1e-15, "kT = 3 eV": 6.8e-15, "kT = 5 eV": 3.7e-14, "kT = 10 eV": 1.7e-13}, "agreement": "Its first level, at 6.57 eV, is 3% above ωB97M-V's vertical ionisation energy. Its peak is 15% above that on Hartree–Fock's levels, and its rate at kT = 3 eV is 37% above theirs."}, "in_ωB97M-V": {"dipole_moment_D": 0.76, "mean_polarisability_Å³": 17.3}, "atoms_in_ωB97X-D3(BJ)_Å": "Ti 0.000 0.000 0.000; C 2.196 -1.875 0.543; N 0.766 -1.634 0.606; C 0.030 -2.763 1.137; H 2.622 -2.066 1.547; H 2.713 -1.000 0.117; H 2.434 -2.751 -0.092; H -1.054 -2.567 1.119; H 0.208 -3.678 0.540; H 0.317 -2.988 2.184; C -2.511 1.395 -0.517; N -1.845 0.398 0.302; C -2.711 -0.153 1.322; H -1.820 1.798 -1.276; H -2.876 2.248 0.089; H -3.382 0.970 -1.054; H -3.574 -0.696 0.886; H -3.118 0.640 1.981; H -2.160 -0.858 1.965; O 1.119 1.151 -0.869; H 1.301 1.956 -1.352", "run_times": ["ωB97X-D3(BJ) relaxations of a neutral species, with its vibrations, and its single points in four functionals and with spin–orbit coupling, and its ions at that structure, its Hartree–Fock orbitals and its dipole in small fields, in PySCF (21 atoms): 2,167 s on 8 vCPUs (AMD EPYC).", "ωB97X-D3(BJ) single points of a neutral and its cation, with the neutral's Hartree–Fock orbitals and G0W0 levels, in PySCF (21 atoms): 307 s on 8 vCPUs (AMD EPYC)."]}